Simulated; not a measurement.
{"formula": "Ni3Sb2Se2", "space_group": "C2/m", "property": "optical response and colour of a metal", "method": {"name": "r²SCAN", "program": "dft", "known_error": "In our tests on 21 metals, its reflectance near 633 nm missed the measured one by 4 percentage points in the median, but by 19 to 28 in copper, TiN and AuAl₂, and in an earlier test by 38 in VN."}, "notes": ["The spectrum is that of independent particles, without local fields or spin–orbit coupling. The free electrons' damping isn't calculated, but taken as 0.1 eV. The transitions between bands are smeared by 0.1 eV, and their lifetimes, which would smooth peaks and dips, are left out.", "A reflectance is a flat surface's at normal incidence, and the colour is that of its mirror reflection in daylight. They and ε are means over polarisations. The film is free-standing and has that mean ε, and the sunlight is AM1.5G. The sphere is far smaller than the wavelength, and a value for a range is a mean over photon energy.", "The lowest plasmon is taken as the first energy at which ε₁ rises through zero with an ε₂ under 2, or under 5 if that zero is sharp. The strongest peak of energy loss can lie far higher. Over 8 eV ε₁ often grazes zero, so the plasmon can be many eV wide, and another zero could have counted. Its energy hasn't been tested against measurement."], "structure": {"cell": {"a": 10.991, "b": 8.019, "c": 7.91, "beta": 132.59}, "sites": [["Ni", "4e", 0.25, 0.25, 0], ["Ni", "4g", 0, 0.2072, 0], ["Ni", "4i", 0.4739, 0, 0.6893], ["Sb", "4i", 0.2506, 0, 0.2353], ["Sb", "4i", 0.309, 0, 0.8326], ["Se", "8j", 0.0268, 0.2125, 0.3146]], "relaxed_in": "r²SCAN", "starting_structure": "a guess, made by putting other elements into another crystal's structure, and relaxing or resizing it with learned potentials"}, "values": {"unscreened_plasma_energy_of_free_electrons_eV": 3.59, "least_unscreened_plasma_energy_over_polarisations_eV": 2.92, "polarisation_of_plasmon_and_onset": "in the direction in which the crystal conducts best", "lowest_plasmon_eV": 19.05, "interband_onset_eV": null, "reflectance_percent": {"450 nm": 49, "550 nm": 53, "633 nm": 54, "650 nm": 54}, "permittivity_at_633_nm": {"ε1": -1.0, "ε2": 19}, "interband_ε2": {"0.5 eV": 59, "0.75 eV": 38, "1 eV": 35, "1.25 eV": 31, "1.5 eV": 26, "2 eV": 19, "3 eV": 12, "5 eV": 8.7}, "plasmonic_quality_−ε1/ε2_at_633_nm": 0.05, "colour_CIELAB": {"L*": 78, "a*": -1, "b*": 4, "C*": 4}, "sunlight_absorbed_by_an_opaque_piece_percent": 43, "daylight_through_a_10_nm_film_percent": 25, "width_of_hyperbolic_range_eV": 0.0, "absorption_of_a_small_sphere_in_water_um2_per_um3": {"400 to 700 nm": 17, "700 to 1350 nm": 5.1}, "mean_interband_ε2_from_800_to_2500_nm": 36}, "ground_state": {"method": "r²SCAN", "program": "dft", "energy_above_hull_meV_per_atom": 53, "magnetic_order": "none"}, "notes_on_the_results": {"notes": ["The free electrons' plasma energy is 3.59 eV (4.1 at 9° from a, 3.6 along b and 2.9 nearly perpendicular to the ab plane). The plasmon is given for light polarised in the direction in which the crystal conducts best. That polarisation's ε₁ first rises through zero at 7.14 eV, but with an ε₂ of 3.6 that is too damped to count as a plasmon. With such a loss a zero counts only if its width is under a fifth of its energy, and this one's width is 5.68 eV. The lowest zero that is sharp, or has little loss, is the plasmon at 19.05 eV.", "For light polarised in the direction in which the crystal conducts best, the ε₂ of the transitions between bands is already over 1 at 0.3 eV, the lowest energy that is looked at, so no onset is given. A clear window, in which it stays under 1 just above the plasmon, is looked for only where the plasmon lies under 5 eV.", "At 633 nm, by axis, ε is −4.2 + 22i at 11° from c, −2.3 + 21i along b and 3.4 + 16i at 54° from a. Depending on the polarisation, the reflectance runs from 46 to 59%, a contrast of 12 points by the unrounded values.", "The absorption of a small sphere of it in water has no strong, clear peak between 0.5 and 5 eV, but rises to 62 μm² per μm³ by 5 eV. The sphere's plasmon needs ε₁ near −3.5 and a small ε₂.", "From 1.67 eV to 4.53 eV, ε₁ is negative for one polarisation and positive for another, and that is the widest of several such stretches. But to count as hyperbolic it has to be larger in size than ε₂ in both, and no such range is 0.05 eV wide. Within that stretch it comes nearest at 3.06 eV, where ε is −2.9 + 11i along b and 3.4 + 13i at 60° from a.", "The remaining notes are on the crystal's structure and ground state.", "Another structure of this formula, one from Alexandria in space group C2/m too but with its atoms arranged differently, lies 7 meV per atom below the crystal."]}, "run_times": {"this_property": ["r²SCAN single point with independent-particle optics (14 atoms, 252 k-points, 222 bands, k·p interpolation between the k-points): 2.5 min on 16 vCPUs (Intel Xeon)."]}}